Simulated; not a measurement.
{"formula": "Ti5Ga3O", "space_group": "P6_3/mcm", "property": "a calculation that gave no result", "of": {"calculation": "small strains"}, "method": {"name": "small strains, for the crystal as relaxed in r²SCAN", "program": "The DFT code for the ground state"}, "caution": "The crystal's structure or ground state is in some doubt; see the notes after the results.", "structure": {"cell": {"a": 7.536, "c": 5.278}, "sites": [["Ti", "4d", "1/3", "2/3", 0], ["Ti", "6g", 0.2307, 0, 0.25], ["Ga", "6g", 0.5961, 0, 0.25], ["O", "2b", 0, 0, 0]], "relaxed_in": "r²SCAN", "starting_structure": "a calculated one from the Open Quantum Materials Database"}, "ground_state": {"method": "r²SCAN", "program": "dft", "energy_above_hull_meV_per_atom": 0, "magnetic_order": "antiferromagnetic", "kind_of_order_is_decided_in_this_method": false}, "notes_on_the_results": {"notes": ["A strained cell's electrons did not reach self-consistency.", "The remaining notes are on the crystal's structure and ground state.", "The magnetic order is undecided, since the lowest states are too close to rank with confidence. DFT often gives a metal weak moments that the real one lacks, so this one's may not be real."]}, "run_times": {"this_calculation": ["r²SCAN relaxation in a fixed cell for the elastic constants, 6 runs (36 atoms, 280 k-points, spin-polarised): from 16 min to 44 min (both of those: 5 steps) on 16 vCPUs (AMD EPYC), summing to 2.7 h.", "r²SCAN relaxation in a fixed cell for the elastic constants, with its SCF unconverged, 4 runs (36 atoms, 280 k-points, spin-polarised): 16 to 34 min each on 16 vCPUs (AMD EPYC), summing to 99 min.", "Together these used 69 vCPU-hours."]}}